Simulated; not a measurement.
{"formula": "K3Sr2RhO6", "space_group": "C2/m", "property": "relaxed structure and formation energy", "method": {"name": "r²SCAN", "program": "dft", "known_error": "On oxides and halides in our tests, it missed measured formation enthalpies by 0.07 eV per atom and volumes by 1% on average. Its competing phases and elements may have used any of our builds. Put on one zero, their energies agreed within 0.13 meV per atom in nine of ten, but about one magnetic run in fifty ended in another state."}, "notes": ["A learned potential took the relaxation's first steps, and DFT finished it. No distortion of lower symmetry was looked for, except any that an order of spins or orbitals brings, so the crystal may be unstable against one.", "The hull is built from a list of measured and predicted phases of these elements, in the same method. Most of those were relaxed by a learned potential and then loosely by DFT, which in a few left the potential's cell as it was.", "In our tests the cohesive energies of 22 transition metals missed by 0.4 eV per atom on average, and a compound carries its elements' errors in proportion.", "A label such as K1 counts that element's sites, in the structure's order.", "The formation energy is relative to bcc K, fcc Sr (ferromagnetic in r²SCAN, unlike the real metal; the moments lower that metal by about 8 meV per Sr atom), fcc Rh and O₂ molecules.", "Our list of phases has no other structure of this formula, so none was compared.", "Its gap is called direct or indirect in the zone of the magnetic cell, which is twice as large as the crystal's primitive cell and folds its bands.", "The calculation leaves out spin–orbit coupling, which is strong on Rh, and can change or remove the moments, and with them the order and any gap.", "r²SCAN can choose the wrong magnetic order, or give one to a crystal that really has none."], "caution": "Some of these results are doubtful; see the notes after them.", "values": {"formation_energy_eV_per_atom": -1.837, "energy_above_hull_meV_per_atom": 15, "cohesive_energy_eV_per_atom": 4.22, "band_gap_eV": 0.33, "gap_is_direct": true, "least_direct_gap_eV": 0.33, "density_g_per_cm3": 4.24, "volume_Å3_per_atom": 16.02, "magnetic_order": "antiferromagnetic", "kind_of_order_is_decided_in_this_method": true, "net_moment_μB_per_formula_unit": 0.0, "dimensions_of_bonding": 3, "is_polar": false, "nearest_neighbours_Å": {"Rh–O": 1.96, "Sr–O": 2.47, "K–O": 2.64}, "neighbours": {"K1": "6 O (4 at 2.65 and 2 at 3.09 Å)", "K2": "6 O (2 at 2.64, 2 at 2.65 and 2 at 3.01 Å)", "Sr": "6 O (2 at 2.47, 2 at 2.48 and 2 at 2.52 Å)", "Rh": "6 O (2 at 1.96 and 4 at 2.06 Å) [RhO₆ octahedron]", "O1": "1 Rh at 1.96 Å, 2 Sr at 2.52 Å and 3 K (2 at 2.65 and 1 at 3.09 Å)", "O2": "1 Rh at 2.06 Å, 2 Sr at 2.47 and 2.48 Å and 3 K (1 at 2.64, 1 at 2.65 and 1 at 3.01 Å)"}, "shortest_distances_of_other_pairs_Å": {"K–K": 3.43, "Sr–Sr": 3.47, "Sr–Rh": 3.47, "K–Rh": 3.63, "K–Sr": 3.65}, "lowest_mixture_of_other_formulas": [{"formula": "KSr3RhO6", "space_group": "R-3c", "share_of_atoms": 0.458, "formation_energy_eV_per_atom": -2.196, "structure_is_by_analogy": true}, {"formula": "K4RhO4", "space_group": "C2/m", "share_of_atoms": 0.375, "formation_energy_eV_per_atom": -1.33, "structure_is_by_analogy": true}, {"formula": "K2O2", "space_group": "Cmce", "share_of_atoms": 0.083, "formation_energy_eV_per_atom": -1.18, "structure_is_from": "the Materials Project"}, {"formula": "SrO", "space_group": "Fm-3m", "share_of_atoms": 0.083, "formation_energy_eV_per_atom": -2.976, "structure_is_from": "the Materials Project"}], "energy_above_that_mixture_meV_per_atom": 15}, "structure": {"cell": {"a": 6.034, "b": 10.476, "c": 6.404, "beta": 108.2}, "sites": [["K", "2a", 0, 0, 0], ["K", "4g", 0, 0.3361, 0], ["Sr", "4h", 0, 0.1684, 0.5], ["Rh", "2d", 0, 0.5, 0.5], ["O", "4i", 0.2943, 0, 0.6833], ["O", "8j", 0.205, 0.3598, 0.6929]], "relaxed_in": "r²SCAN", "before_relaxation": {"source": "a calculated one from the Alexandria database", "space_group": "C2/m", "cell": {"a": 6.111, "b": 10.591, "c": 6.495, "beta": 108.36}, "sites": [["K", "2a", 0, 0, 0], ["K", "4g", 0, 0.3391, 0], ["Sr", "4h", 0, 0.1671, 0.5], ["Rh", "2d", 0, 0.5, 0.5], ["O", "4i", 0.2844, 0, 0.6876], ["O", "8j", 0.2027, 0.3609, 0.6908]]}}, "notes_on_the_results": {"notes": ["Through its 6 O, Sr shares edges with 3 Sr and 3 Rh. Through its 6 O, Rh shares edges with 6 Sr. That count leaves out K.", "Without a U, the gap in r²SCAN of a compound with moments on an open d shell can be several times too narrow."]}, "run_times": {"relaxation_and_ground_state": ["The learned potential PET-MAD, first guess at the structure, which DFT may not use (12 atoms): 13 s on 4 vCPUs (AMD EPYC).", "r²SCAN single point, 3 runs (12 atoms): from 14 s (4×4×4 k-mesh, light settings) to 40 s (60 k-points, spin-polarised) on 4 vCPUs (Intel Xeon), summing to 77 s.", "r²SCAN single point, 10 runs (spin-polarised): from 5 s (24 atoms, 32 k-points, light settings) to 27 s (48 atoms, 16 k-points, light settings) on 16 vCPUs, summing to 2.0 min.", "r²SCAN relaxation (12 atoms, 200 k-points, spin-polarised, 11 steps): 50 s on 16 vCPUs (Intel Xeon).", "r²SCAN single point with band energies, 2 runs (24 atoms, 108 k-points, spin-polarised): 31 s (bands at 41 k-points) and 82 s (bands at 121 k-points) on 16 vCPUs (Intel Xeon).", "Together these used 82 vCPU-minutes."]}}